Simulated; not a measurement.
{"formula": "Tl2Hg3Te4", "space_group": "C2/c", "property": "relaxed structure and ground state", "method": {"name": "vdW-DF2", "program": "VASP 6.6.1", "in_general": "The crystal is relaxed with density functional theory in VASP, a plane-wave PAW code, using vdW-DF2, a nonlocal van der Waals functional, with spin. DFT starts from a learned potential's guess (PET-MAD or PET-OMat) where that lies near the starting structure, and from the starting structure too where the guess goes far. A few collinear magnetic orders are tried wherever a moment survives, and the relaxation keeps the starting symmetry unless such an order lowers it. All this is at 0 K, for perfectly ordered crystals, without zero-point energy, spin–orbit coupling or a Hubbard U. VASP gives the energies, forces and stresses, and our own optimiser moves the atoms and the cell, with the stress corrected for the finite cutoff.", "caveats": ["Spin–orbit coupling, which is left out, may narrow or close this gap. In our tests on 202 insulators with thallium, pooled over methods from PBE and r²SCAN to hybrids and G₀W₀, it took 0.15 eV off the gap in the median, and up to 1.0."]}, "structure": {"cell": {"a": 13.839, "b": 7.693, "c": 15.277, "beta": 117.98}, "sites": [["Tl", "8f", 0.1716, 0.0899, 0.0547], ["Hg", "4e", 0, 0.1412, 0.25], ["Hg", "8f", 0.0501, 0.3753, 0.6503], ["Te", "8f", 0.1024, 0.3585, 0.4347], ["Te", "8f", 0.1804, 0.0981, 0.7598]], "relaxed_in": "vdW-DF2", "starting_structure": "a measured one from the Crystallography Open Database", "before_relaxation": {"space_group": "C2/c", "cell": {"a": 12.648, "b": 7.357, "c": 13.701, "beta": 117.48}, "sites": [["Tl", "8f", 0.1516, 0.0912, 0.0383], ["Hg", "4e", 0, 0.1381, 0.25], ["Hg", "8f", 0.0692, 0.3858, 0.6519], ["Te", "8f", 0.1053, 0.3702, 0.4337], ["Te", "8f", 0.185, 0.0987, 0.7702]]}}, "values": {"volume_Å3_per_atom": 39.9, "density_g_per_cm3": 7.03, "formation_energy_eV_per_atom": -0.12, "band_gap_eV": 0.7, "least_direct_gap_eV": 0.7, "magnetic_order": "none"}, "measured": ["Measured at an unlisted temperature: a = 12.648 Å, b = 7.357 Å, c = 13.701 Å and β = 117.48° (Johnsen et al., Chemistry of Materials, 2011; COD 4000819). The relaxed volume is 27.0% larger. In the measured cell, the relaxed fractional coordinates put every atom within 0.25 Å of its measured place."], "notes_on_the_results": {"notes": ["Relaxed Tl₂Hg₃Te₄: space group C2/c, 18 atoms in the primitive cell, 39.90 Å³ per atom, 7.03 g/cm³", "Neighbours: Tl has 4 Te (1 at 3.40, 2 at 3.54 and 1 at 3.81 Å) [TlTe₄, all to one side, with angles of 65 to 157°; 1 more Te at 4.39 Å]. Hg1 has 4 Te (2 at 3.00 and 2 at 3.05 Å) [HgTe₄ tetrahedron, angles 106 to 113°]. Hg2 has 2 Te at 2.79 Å (168° apart) [2 more Te at 3.69 to 3.73 Å]. Te1 has 2 Hg at 2.79 and 3.00 Å (93° apart) and 2 Tl at 3.54 and 3.81 Å. Te2 has 2 Hg at 2.79 and 3.05 Å (99° apart) and 2 Tl at 3.40 and 3.54 Å. The shortest Tl–Hg distance is 3.88 Å and Hg–Hg 3.89 Å.", "DFT ends in this structure both from the starting structure and from a learned potential's guess.", "Formation energy: −0.120 eV per atom, from hcp Tl (space group P6_3/mmc), fcc Hg (space group Fm-3m, not its usual form) and trigonal Te (space group P3_121).", "Magnetism: no moments survive from a start with parallel spins.", "Band gap (vdW-DF2): 0.70 eV, direct, at Γ. Spin–orbit coupling, which is left out, may narrow or close this gap. In our tests on 202 insulators with thallium, pooled over methods from PBE and r²SCAN to hybrids and G₀W₀, it took 0.15 eV off the gap in the median, and up to 1.0."]}, "run_times": {"this_calculation": ["VASP, vdW-DF2 single point, 4 runs (18 atoms): from 1.7 min (15 k-points, spin-polarised, light settings) to 4.7 min (32 k-points) on 32 vCPUs, summing to 15 min.", "The learned potential PET-OMat, finite-difference Hessian to precondition DFT's relaxation, 4 runs (18 atoms): 9 to 14 s each on 4 vCPUs (AMD EPYC), summing to 48 s.", "VASP, vdW-DF2 relaxation, 4 runs (18 atoms): from 5.2 min (9 k-points, 5 steps) to 30 min (15 k-points, 10 steps) on 32 vCPUs, summing to 57 min.", "VASP, vdW-DF2 single point with band energies (18 atoms, 32 k-points, bands at 90 k-points): 12 min on 32 vCPUs (AMD EPYC).", "Together these used 45 vCPU-hours."]}}